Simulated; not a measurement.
{"material": "amorphous Sn₇₁Hf₂₉ oxide", "family": "amorphous oxide semiconductors", "design": {"base": "Sn", "second": "Hf", "second_percent": 29, "third": null, "third_percent": 0, "fourth": null, "fourth_percent": 0}, "nominal_atomic_percent": {"Hf": 9.67, "O": 66.67, "Sn": 23.67}, "method": "One cell of this glass, which learned potentials quenched from the melt and DFT then relaxed. One cell's values scatter about the glass's. Springs kept the hot anions from pairing. So fast a quench leaves more disorder than a real glass has, and the composition may really crystallise or unmix. VASP then calculated the cells in r²SCAN+rVV10 at one k-point, without spin. A cell counts as relaxed if no force is over 0.15 eV/Å. A learned potential proposes how the ions follow a strain or a field, and directions in which it slides are pinned. That can leave one cell's modulus a fifth too high. The moduli are Voigt's averages, an upper bound. Neighbours are counted within 1.32 times the cation's usual distance to its three nearest anions, and their means are over the cations. The mean bond length averages each kind of bond's median. The formation energy is from the elements' crystals and molecules, whose runs had their own cutoff and k-meshes, with no correction. The electrons' responses are plain r²SCAN's. ε∞ is from our DFT code, by perturbation theory on a 3×3×3 mesh, with the cells as VASP had relaxed them. The ions' part of κ is VASP's, with Born charges from a finite field at one k-point. The spectrum is VASP's, of independent electrons on a 3×3×3 mesh, with the empty bands raised by HSE06's shift. Tauc's line is fitted where α is 30,000 to 200,000 per cm, and no gap is given where it ends well below the cells' lowest transitions. The index is at 633 nm, from our DFT code's ε∞, with that spectrum's dispersion.", "check_against_measurements": {"summary": "Against measurements on dense films and bulk glasses of oxides and oxynitrides, this method's mean error, and its root-mean-square error in a change, were: density 1% low and 5% (45 cases); Young's modulus 18% low and 21% (29 cases); index 1% high and 3% (34 cases); dielectric constant κ 3% low and 37% (76 cases); Tauc gap 13% low and 23% (31 cases, and 1 with no value). Over amorphous materials of all sorts, they were 1% high and 2% for 50 bond lengths, and 1% high and 13% for 53 coordination numbers. No formation energy or thermal conductivity was compared. Those cases had ε∞ from VASP's finite field at one k-point, so the index and κ with our DFT code's ε∞ haven't been compared with measurements.", "properties": {"density": {"bar": "met", "least_change_taken_as_resolved": "12%"}, "Young's modulus": {"bar": "missed, with an error in a change of 21% (23% among films), against a bar of 11% and 64% for predicting no change", "least_change_taken_as_resolved": "26%"}, "refractive index": {"bar": "missed, with an error in a change of 4.1% among films, against a bar of 3.5% and 19% for predicting no change", "least_change_taken_as_resolved": "7%"}, "dielectric constant κ": {"bar": "missed, with an error in a change of 37% (45% among films), against a bar of 15% and 90% for predicting no change", "least_change_taken_as_resolved": "57%"}, "mean bond length": {"bar": "missed, with an error in a change of 2.7% among films, against a bar of 2% and 22% for predicting no change", "least_change_taken_as_resolved": "4%"}, "mean coordination number": {"bar": "missed, with an error in a change of 13% (15% among films), against a bar of 10% and 69% for predicting no change", "least_change_taken_as_resolved": "17%"}}}, "atoms_in_the_cell": {"Hf": 9, "O": 66, "Sn": 24}, "density_g_per_cm3": 7.216, "youngs_modulus_gpa": 116.788, "mean_coordination": 5.97, "mean_bond_length_angstrom": 2.075, "formation_energy_ev_per_atom": -2.258, "static_dielectric_constant": 16.796, "refractive_index": 2.099, "bulk_modulus_gpa": 85.767, "shear_modulus_gpa": 45.869, "electronic_dielectric_constant": 4.241, "hse06_gap_between_levels_at_gamma_ev": 3.037, "failures": [], "structure_from_the_learned_potential": {"cubic_cell_side_angstrom": 10.884, "positions_angstrom": {"Hf": [[2.218, 3.814, 0.32], [6.904, 5.533, 8.358], [7.099, 8.835, 6.008], [0.923, 9.425, 6.151], [6.977, 0.325, 8.666], [6.471, 10.456, 2.837], [9.563, 8.011, 8.572], [3.993, 0.354, 7.313], [1.033, 5.521, 8.624]], "O": [[8.693, 10.008, 9.004], [5.157, 6.987, 8.042], [1.235, 3.487, 2.148], [8.956, 8.337, 6.596], [0.561, 4.87, 10.614], [10.491, 10.615, 5.376], [10.319, 6.254, 2.125], [5.797, 4.627, 9.88], [2.982, 2.079, 8.089], [9.158, 8.255, 0.219], [4.509, 9.648, 2.754], [7.971, 4.174, 7.254], [5.392, 4.212, 7.484], [5.57, 1.299, 3.468], [3.952, 3.325, 3.261], [3.698, 5.07, 1.234], [7.288, 6.445, 6.408], [7.472, 9.953, 4.48], [1.211, 2.154, 10.692], [1.357, 8.289, 1.548], [6.263, 0.729, 0.977], [2.76, 4.44, 9.352], [5.526, 7.178, 0.004], [6.159, 10.178, 7.118], [0.135, 7.145, 9.712], [6.1, 9.59, 9.806], [1.884, 9.39, 3.951], [7.817, 6.063, 1.042], [0.262, 7.537, 5.188], [2.682, 7.196, 9.246], [0.211, 9.314, 8.041], [10.409, 1.38, 8.111], [1.909, 0.247, 6.775], [1.075, 10.227, 10.47], [1.614, 5.402, 3.828], [3.113, 7.275, 3.306], [10.202, 6.306, 7.584], [4.428, 5.533, 5.204], [9.4, 3.293, 1.212], [5.567, 5.897, 2.819], [0.163, 3.737, 7.863], [9.652, 0.826, 0.33], [7.689, 7.292, 9.017], [3.977, 10.669, 5.277], [7.125, 8.722, 1.896], [10.37, 2.036, 3.448], [3.343, 9.167, 0.237], [1.812, 2.59, 5.227], [8.308, 0.601, 2.533], [10.055, 8.842, 3.129], [6.827, 3.964, 4.615], [2.088, 5.465, 6.964], [3.155, 1.058, 2.37], [7.891, 1.955, 9.703], [5.295, 1.413, 8.672], [0.676, 0.112, 2.217], [6.465, 3.377, 1.387], [7.738, 1.631, 7.166], [8.181, 6.877, 4.09], [3.952, 2.631, 0.03], [3.682, 9.697, 8.392], [4.782, 2.017, 6.055], [5.566, 7.915, 5.039], [9.956, 4.617, 5.043], [8.729, 4.701, 9.583], [2.855, 8.21, 6.15]], "Sn": [[0.154, 1.891, 1.442], [9.108, 3.007, 8.38], [8.799, 7.611, 2.259], [3.73, 1.633, 4.381], [9.49, 6.436, 5.703], [4.886, 2.121, 1.712], [9.96, 10.833, 3.525], [3.593, 5.322, 3.286], [4.408, 3.255, 9.005], [10.425, 0.01, 9.539], [9.608, 5.157, 0.482], [0.501, 3.717, 4.052], [7.938, 1.914, 0.881], [2.517, 10.028, 1.957], [7.22, 8.287, 10.779], [6.535, 2.971, 6.251], [4.437, 8.322, 9.549], [1.558, 8.335, 10.446], [5.8, 5.314, 0.897], [3.827, 8.801, 4.455], [3.684, 6.503, 6.804], [0.999, 7.408, 3.314], [1.24, 2.133, 7.17], [6.414, 5.903, 4.635]]}}, "structure_relaxed_by_dft": {"cubic_cell_side_angstrom": 10.824, "positions_angstrom": {"Hf": [[2.178, 3.675, 0.307], [6.874, 5.541, 8.299], [7.129, 8.797, 5.949], [0.965, 9.349, 6.16], [7.002, 0.32, 8.605], [6.408, 10.389, 2.842], [9.543, 8.042, 8.616], [4.014, 0.347, 7.252], [1.033, 5.491, 8.594]], "O": [[8.75, 10.038, 8.967], [5.141, 6.947, 7.981], [1.208, 3.439, 2.141], [8.96, 8.338, 6.622], [0.558, 4.756, 10.528], [10.452, 10.551, 5.437], [10.273, 6.206, 2.102], [5.777, 4.581, 9.8], [2.971, 2.044, 8.058], [9.107, 8.301, 0.216], [4.445, 9.626, 2.691], [7.915, 4.184, 7.175], [5.339, 4.237, 7.398], [5.513, 1.294, 3.462], [3.917, 3.303, 3.241], [3.645, 4.984, 1.192], [7.252, 6.476, 6.366], [7.614, 9.948, 4.432], [1.045, 2.035, 10.617], [1.311, 8.229, 1.529], [6.2, 0.679, 0.976], [2.751, 4.389, 9.316], [5.484, 7.124, 10.794], [6.166, 10.131, 7.045], [0.091, 7.046, 9.784], [6.09, 9.548, 9.712], [1.872, 9.328, 3.955], [7.774, 6.06, 1.003], [0.289, 7.491, 5.202], [2.617, 7.116, 9.09], [0.36, 9.228, 8.118], [10.376, 1.356, 8.04], [1.952, 0.258, 6.682], [1.131, 10.177, 10.556], [1.591, 5.378, 3.809], [3.098, 7.234, 3.23], [10.171, 6.314, 7.599], [4.423, 5.565, 5.137], [9.312, 3.291, 1.209], [5.532, 5.875, 2.762], [0.154, 3.721, 7.79], [9.531, 0.769, 0.407], [7.667, 7.275, 8.983], [4.008, 10.589, 5.229], [7.073, 8.67, 1.906], [10.22, 2.064, 3.535], [3.341, 9.009, 0.224], [1.804, 2.574, 5.173], [8.195, 0.668, 2.554], [10.004, 8.79, 3.159], [6.809, 3.973, 4.541], [2.067, 5.317, 6.897], [3.071, 1.061, 2.336], [7.867, 1.964, 9.637], [5.312, 1.416, 8.595], [0.595, 0.122, 2.341], [6.393, 3.346, 1.358], [7.729, 1.641, 7.076], [8.174, 6.863, 4.071], [3.899, 2.523, 10.819], [3.638, 9.639, 8.33], [4.734, 2.035, 6.004], [5.64, 7.963, 4.861], [9.891, 4.6, 5.073], [8.678, 4.683, 9.504], [2.886, 8.115, 6.106]], "Sn": [[0.06, 1.863, 1.53], [9.059, 3.004, 8.29], [8.776, 7.586, 2.233], [3.658, 1.61, 4.351], [9.454, 6.417, 5.723], [4.826, 2.086, 1.699], [9.767, 10.766, 3.637], [3.561, 5.288, 3.24], [4.397, 3.235, 8.933], [10.486, 0.143, 9.595], [9.565, 5.14, 0.452], [0.468, 3.715, 4.044], [7.855, 1.909, 0.876], [2.412, 9.982, 1.915], [7.162, 8.247, 10.738], [6.492, 2.977, 6.172], [4.413, 8.269, 9.462], [1.549, 8.273, 10.354], [5.753, 5.279, 0.866], [3.818, 8.73, 4.396], [3.644, 6.386, 6.795], [0.987, 7.382, 3.311], [1.248, 2.128, 7.108], [6.399, 5.91, 4.567]]}}, "run_times": ["r²SCAN response to a field in our DFT code, 4 runs (99 to 102 atoms): 32 to 34 s each on one H100."]}